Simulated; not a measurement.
{"formula": "Sr3Ni6Sb4As2", "space_group": "Immm", "property": "relaxed structure and formation energy", "method": {"name": "r²SCAN", "program": "dft", "known_error": "On compounds other than oxides and halides in our tests, it missed measured formation enthalpies by 0.06 eV per atom and volumes by 1.6% on average. Its competing phases and elements may have used any of our builds. Put on one zero, their energies agreed within 0.13 meV per atom in nine of ten, but about one magnetic run in fifty ended in another state."}, "notes": ["A learned potential took the relaxation's first steps, and DFT finished it. No distortion of lower symmetry was looked for, except any that an order of spins or orbitals brings, so the crystal may be unstable against one.", "The values with spin–orbit coupling rest on a further run, with no atom moved. All the others leave it out.", "The hull is built from a list of measured and predicted phases of these elements, in the same method. Most of those were relaxed by a learned potential and then loosely by DFT, which in a few left the potential's cell as it was.", "In our tests the cohesive energies of 22 transition metals missed by 0.4 eV per atom on average, and a compound carries its elements' errors in proportion.", "The states at the Fermi level are averaged over about 0.1 eV.", "A label such as Sr1 counts that element's sites, in the structure's order.", "Our list of phases has no other structure of this formula, so none was compared."], "values": {"formation_energy_eV_per_atom": -0.618, "energy_above_hull_meV_per_atom": 25, "cohesive_energy_eV_per_atom": 3.9, "band_gap_eV": 0.0, "states_at_fermi_level_per_eV_per_atom": 0.51, "unenhanced_sommerfeld_coefficient_mJ_per_K2_per_mol_of_atoms": 1.2, "density_g_per_cm3": 6.93, "volume_Å3_per_atom": 20.0, "magnetic_order": "none", "formation_energy_with_spin_orbit_eV_per_atom": -0.617, "band_gap_with_spin_orbit_eV": 0.0, "states_at_fermi_level_with_spin_orbit_per_eV_per_atom": 0.51, "dimensions_of_bonding": 3, "is_polar": false, "nearest_neighbours_Å": {"Ni–As": 2.27, "Ni–Sb": 2.49, "Sr–Ni": 3.26}, "neighbours": {"Sr1": "8 Ni (4 at 3.38 and 4 at 3.57 Å) and 8 Sb at 3.46 Å", "Sr2": "8 Ni (2 at 3.26, 4 at 3.36 and 2 at 3.72 Å), 4 As at 3.32 Å and 4 Sb at 3.44 Å [2 more Sb at 3.80 Å]", "Ni1": "2 As at 2.42 Å, 2 Sb at 2.58 Å, 4 Ni at 2.90 Å and 4 Sr (2 at 3.26 and 2 at 3.57 Å)", "Ni2": "1 As at 2.27 Å, 3 Sb (2 at 2.49 and 1 at 2.57 Å), 2 Ni at 2.90 Å and 4 Sr (2 at 3.36, 1 at 3.38 and 1 at 3.72 Å) [2 more Ni at 3.41 Å]", "Sb": "4 Ni (2 at 2.49, 1 at 2.57 and 1 at 2.58 Å), 1 Sb at 3.09 Å and 4 Sr (2 at 3.44 and 2 at 3.46 Å) [1 more Sr at 3.80 Å]", "As": "4 Ni (2 at 2.27 and 2 at 2.42 Å), 1 As at 2.80 Å and 4 Sr at 3.32 Å"}, "lowest_mixture_of_other_formulas": [{"formula": "SrNi5As3", "space_group": "Cmcm", "share_of_atoms": 0.4, "formation_energy_eV_per_atom": -0.551, "structure_is_from": "the Materials Project"}, {"formula": "NiSb", "space_group": "P6_3/mmc", "share_of_atoms": 0.284, "formation_energy_eV_per_atom": -0.255, "structure_is_from": "the Materials Project"}, {"formula": "Sr5Sb4", "space_group": "Cmce", "share_of_atoms": 0.28, "formation_energy_eV_per_atom": -1.251, "structure_is_by_analogy": true}, {"formula": "Ni", "share_of_atoms": 0.036}], "energy_above_that_mixture_meV_per_atom": 25}, "structure": {"cell": {"a": 4.302, "b": 10.693, "c": 13.044}, "sites": [["Sr", "2a", 0, 0, 0], ["Sr", "4i", 0, 0, 0.3388], ["Ni", "4h", 0, 0.2336, 0.5], ["Ni", "8l", 0, 0.2592, 0.1488], ["Sb", "8l", 0, 0.3555, 0.3292], ["As", "4g", 0, 0.3692, 0]], "relaxed_in": "r²SCAN", "before_relaxation": {"source": "a calculated one, made by putting other elements into a structure from the Materials Project or the Crystallography Open Database and relaxing it with the learned potential PET-OMat", "space_group": "Immm", "cell": {"a": 4.31, "b": 10.76, "c": 13.141}, "sites": [["Sr", "2a", 0, 0, 0], ["Sr", "4i", 0, 0, 0.3389], ["Ni", "4h", 0, 0.2353, 0.5], ["Ni", "8l", 0, 0.2596, 0.1481], ["Sb", "8l", 0, 0.3561, 0.3286], ["As", "4g", 0, 0.3719, 0]]}}, "notes_on_the_results": {"notes": ["Through its 4 As, Sr2 shares a face with 1 Sr, and edges with 4 Sr. That count leaves out Ni and Sb.", "The formation energy is relative to fcc Sr (ferromagnetic in r²SCAN, unlike the real metal; the moments lower that metal by about 8 meV per Sr atom), ferromagnetic fcc Ni, rhombohedral Sb and black As (not its usual form).", "No lower state came from starting with parallel or opposed spins."]}, "run_times": {"relaxation_and_ground_state": ["The learned potential PET-OMat, first guess at the structure, which DFT may not use (15 atoms): 9 s on 4 vCPUs (Intel Xeon).", "r²SCAN single point, 11 runs: from 9 s (15 atoms, 144 k-points, light settings) to 84 s (15 atoms, 135 k-points, spin-polarised, light settings) on 4 vCPUs, summing to 7.1 min.", "r²SCAN single point (30 atoms, 72 k-points, spin-polarised, light settings): 4 s on one H100 GPU.", "r²SCAN relaxation (15 atoms, 135 k-points, 5 steps): 45 s on 4 vCPUs (Intel Xeon 6975P-C).", "r²SCAN single point with band energies (15 atoms, 135 k-points, bands at 148 k-points): 64 s on 4 vCPUs (Intel Xeon 6975P-C).", "r²SCAN single point with density of states (15 atoms, 81 k-points, 648-point k-mesh for the density of states): 34 s on 16 vCPUs (Intel Xeon).", "r²SCAN+SOC single point with density of states (15 atoms, 81 k-points, 648-point k-mesh for the density of states): 5 s on one H100 GPU.", "Together these used 45 vCPU-minutes and 9 s of an H100."]}}